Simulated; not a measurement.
{"formula": "HfZrO4", "space_group": "Cmmm", "property": "point defect", "of": {"defect": "C on Zr's site"}, "method": {"name": "r²SCAN supercell at one k-point, searched from several starting structures in PBEsol, relaxed in VASP, given its energies by single points in our DFT code, corrected for its size, and set against HSE06's band edges, with VASP's changes of energy in a larger supercell of 144 atoms", "program": "VASP 6.6.1 for the supercells' structures, with our DFT code for their energies, our DFT code for the band edges and the permittivity, and pydefect 0.10.1 for the correction", "known_error": "This sort of defect wasn't checked systematically, but donors' levels deeper than 0.1 eV were 0.4 eV from measured ones on average, and anion vacancies' 0.6 eV, and localised holes were up to 0.8 eV too deep; formation energies were 0.5 eV off for Schottky and Frenkel pairs, nearly all in halides, and a like calculation of neutral oxygen vacancies was 0.8 eV off; those tests had no larger supercell. All those tests but the oxygen vacancies' had VASP's energies for the supercells, and not our DFT code's. The cells weren't relaxed again in our DFT code, which would usually change the energies only slightly. A capture's relaxation and emission peak are more sensitive to that."}, "notes": ["Charges from +4 to −2 were calculated, in a supercell of 72 atoms whose images lie 9.7 Å apart. There, at one mean-value k-point, away from Γ, VASP relaxed 37 defect structures with PBEsol, and then, with r²SCAN, the best at each charge that the defect held. A relaxation stops, often at its first step in the second functional, once it is predicted to gain under 4 meV more in the first or 8 meV in the second, and that gain is counted. One that runs out of steps may have up to 50 meV left. The size correction (after Kumagai and Oba) uses a static permittivity of 27 to 32 by axis.", "The remaining notes are on the crystal's structure and ground state.", "The gap in r²SCAN is typically 20 to 30% too narrow, by our tests."], "caution": "Some of these results are doubtful; see the notes after them.", "values": {"host_band_gap_eV": 5.3, "stable_charges": [4, 1, 0, -2], "transition_levels": [{"charges": "+4/+1", "above_valence_band_eV": 0.83, "below_conduction_band_eV": 4.46}, {"charges": "+1/0", "above_valence_band_eV": 0.94, "below_conduction_band_eV": 4.35, "kind": "hole localised at the defect"}, {"charges": "0/-2", "above_valence_band_eV": 4.38, "below_conduction_band_eV": 0.91}], "formation_energy_with_fermi_level_at_valence_band_top_eV": {"+4": -0.93, "+3": 0.15, "+1": 1.57, "0": 2.51, "-1": 7.78, "-2": 11.28}, "formation_energy_with_fermi_level_in_mid_gap_eV": 2.51, "growth_for_these_energies": {"favours_the_defect": "most", "chemical_potentials_from_elements_at_0_K_eV": {"C": 0.0, "Zr": -7.13}, "in_equilibrium_with": ["the phases into which the crystal would decompose, in its place", "solid ZrO₂ from the Materials Project", "solid CO₂ from the Materials Project"]}, "unpaired_electrons": {"+4": 0, "+1": 1, "0": 0, "-2": 0}, "capture_of_a_carrier": {"charge_before": 4, "captures": "electron", "zero_phonon_line_eV": 4.22, "relaxation_energy_eV": 3.32, "mean_phonon_energy_meV": 36, "huang_rhys_factor": 92.4, "classical_barrier_to_nonradiative_capture_eV": 0.06, "emission_peak_if_radiative_eV": null, "emission_width_at_300_K_eV": null}}, "structure": {"cell": {"a": 6.856, "b": 6.871, "c": 3.238}, "sites": [["Hf", "2a", 0, 0, 0], ["Zr", "2c", 0.5, 0, 0.5], ["O", "4g", 0.3043, 0, 0], ["O", "4j", 0, 0.1935, 0.5]], "relaxed_in": "r²SCAN", "starting_structure": "a calculated one from the Materials Project"}, "ground_state": {"method": "r²SCAN", "program": "our DFT code", "energy_above_hull_meV_per_atom": 52, "magnetic_order": "none"}, "notes_on_the_results": {"notes": ["Aligned by the mean electrostatic potential, HSE06's valence-band top lies 0.70 eV below r²SCAN's, and its conduction-band bottom 0.43 eV above r²SCAN's, whose gap is 4.17 eV with the supercell's settings. These values leave out spin–orbit coupling, which hardly changes the ground state's gap. Unless it is said below, a deep level stays put while those edges move, so its depth changes by that edge's shift.", "The formation energies and levels are from single points in our DFT code with r²SCAN, at the same k-point, on the structures that VASP relaxed: the perfect cell's and the defect's at charges of +4, +3, +2, +1, 0, −1 and −2, and also as the trapped hole distorts it. The elements' energies are our DFT code's too, as the chemical potentials are. The structures, the spins, the orbitals that decide which states count, the changes in the larger supercell and the relaxation that follows a capture are VASP's. So are r²SCAN's own gap and band edges above, and the energy by which the perfect crystal traps a carrier, which therefore compares only roughly with the energies here.", "With r²SCAN, VASP also relaxed the states that are stable or nearly so in a larger supercell, of 144 atoms whose images lie 13.7 Å apart, and corrected them likewise. That changed their energies by +0.40 eV at +4, +0.36 eV at +3, +0.03 eV at +2, −0.08 eV at +1 with the hole trapped, −0.09 eV at 0, +0.01 eV at −1 and −0.08 eV at −2. The results include those changes, while the structures, the relaxation that follows a capture and any other state's energy are the first cell's. Counting from the valence-band top, the first cell alone gave (+4/0) at 0.98 eV; (0/−2) at 4.38 eV. A still larger cell might move (+4/+1) by up to as much again, either way.", "The level (+4/+1) takes more than one electron at once (negative U), and there the charge +3 lies 0.25 eV higher and +2 lies 1.32 eV higher. At the level (+1/0) the hole is localised on a single O (one with 1 C and 2 Hf neighbours). Its energy is taken from the orbital that it empties, in the distorted cell with that orbital filled, since r²SCAN would spread it out, and moves with the valence-band top from r²SCAN to HSE06. The level (0/−2) takes more than one electron at once (negative U), and there the charge −1 lies 0.89 eV higher.", "At a charge of 0, it has 3 O at 1.31 Å, where Zr had 6 O at 2.10 Å (of which 3 O are now 3.12 to 3.18 Å away), and lies 1.2 Å off the site. At a charge of −2, it has 1 O at 1.20 Å, where Zr had 6 O at 2.10 Å (of which 5 O are now 2.40 to 2.92 Å away), and lies 0.7 Å off the site. At a charge of +4, it has 3 O at 1.31 Å, where Zr had 6 O at 2.10 Å (of which 3 O are now 2.34 to 3.04 Å away), and lies 1.2 Å off the site, and one O atom has moved 1.9 Å off its site, and two O have formed a bond of 1.42 Å. At a charge of +1 the defect has the localised hole. 79% of its orbital is on one O. The O's bond to C, of 1.31 Å, lengthens by 1.78 Å, and its 2 bonds to Hf, of 2.33 Å, shorten by 0.19 Å. The O moves 0.87 Å relative to those neighbours. A bond forms between one C and one O, which close from 3.12 to 1.30 Å. A bond breaks between one C and one O, which part from 1.31 to 3.10 Å.", "These energies put the crystal 52 meV per atom above its competing phases of other formulas, so it is taken as level with them, which narrows the chemical potentials' range or fixes them.", "At a charge of +4 the defect can capture an electron from the conduction-band bottom, which frees 4.22 eV. The atoms then move, by 6.7 amu^½ Å in mass-weighted distance, and give 3.32 eV to phonons, so the emission peaks at 0.90 eV. Of that relaxation, 0.21 eV is the correction for the cell's size, mostly for the ions' polarisation beyond it. The motion and its forces are only those within the cell. By the forces that set off that motion, the phonons' mean energy is 36 meV, and so the Huang–Rhys factor is 92. That makes the band 0.81 eV wide at half its height in the cold, and 1.05 eV at 300 K. The two states' parabolas cross 0.06 eV up, which is the classical barrier to capture without light. Any error in HSE06's gap passes into these energies. This capture is at the level (+4/+3), 1.08 eV above the valence-band top and 4.22 eV below the conduction-band bottom. That isn't among the levels above, since the state at a charge of +3 misses being stable by 0.25 eV where it comes nearest. In that state, with one unpaired electron and 91% of the atoms' spin on two O, it has 3 O at 1.31 Å, where Zr had 6 O at 2.10 Å (of which 3 O are now 2.49 to 3.13 Å away), and lies 1.2 Å off the site, and one O atom has moved 1.4 Å off its site, and two O have formed a bond of 1.34 Å. Stiff modes rule the phonons' mean energy, so the Huang–Rhys factor is a lower bound. By these energies so much of what the capture frees goes to phonons that it would hardly give light, so its peak and width are only for information. The electron is taken from its band's edge, though by this method it first traps itself in this crystal, by 0.37 eV, which would lower the zero-phonon line by as much. In our tests in GaN, this method's emission peaks were 0.15 to 0.9 eV too low.", "By this method a hole also traps itself in the perfect crystal, by 0.34 eV, so no more than the rest of its depth binds it to the defect.", "With the Fermi level at the valence-band top, the formation energy is 2.06 eV at a charge of +2. By these runs that charge is never stable.", "O₂ is taken as no richer than at 1000 K and 1 bar, and all else is at 0 K. With the Fermi level less than 0.23 eV above the valence-band top its energy is below zero, so it would form until it had pushed the Fermi level back. No growth is in equilibrium with so unstable a crystal. Its own atoms' chemical potentials are on average 0.05 eV higher than those that are used, and one element's may be many times that, which would shift the formation energies, but not the levels.", "By this method, but for the move of the valence-band top to HSE06's, the last hole at a charge of +4 is bound hardly more deeply, if at all, than one that traps itself in the perfect crystal, which gains 0.34 eV with its self-interaction avoided. So it may belong or pass to the host, and that charge may not be stable. By this method, but for the move of the conduction-band bottom to HSE06's, the last electron at a charge of −2 is bound hardly more deeply, if at all, than one that traps itself in the perfect crystal, which gains 0.37 eV with its self-interaction avoided. So it may belong or pass to the host, and that charge may not be stable. An electron that might trap itself beside it wasn't sought. This C has no valence electron left to give once the defect's charge is 0, so at +4 the further holes are on the host's atoms. Only the nearest neighbours are listed, so longer bonds may be left out. HSE06 often makes so wide a gap too narrow, by a few tenths of an eV or, in the widest, by over 2 eV, so levels may lie further from one edge or both than is given, and one just inside the true gap may be missed. The edges' error also passes into the formation energies of charged states, and of those with a shallow or localised carrier.", "The functionals r²SCAN, HSE06 and DD-RSH-CAM agree that this defect can turn positive (a donor level) or negative (an acceptor level), but not on its charges: in r²SCAN and DD-RSH-CAM it is stable at a charge of +4, +1, 0 and −2; in HSE06 at +4, 0 and −2. A level counts here however deep it is, and needn't dope the crystal. Of the levels that can be compared, (+1/0) differs most: r²SCAN and DD-RSH-CAM put it 18% and 28% of the way up their gaps, and differ by 10% of the gap. These results aren't independent: each hybrid starts from r²SCAN's structures and spins and tries no other charge, and r²SCAN takes HSE06's band edges. The programs differ too, since r²SCAN's energies are our DFT code's and a hybrid's are VASP's, which can account for part of any disagreement. In r²SCAN, the two programs put this defect's levels up to 0.10 eV apart, or 1.9% of the gap.", "The remaining notes are on the crystal's structure and ground state.", "Another structure of this formula, one from the Materials Project in space group I4_1md, lies 15 meV per atom below the crystal."]}, "run_times": {"this_property": ["Our DFT code, r²SCAN single point, 10 runs: from 6 s (6 atoms, 128 k-points) to 2.2 min (72 atoms, 1 k-point, spin-polarised, charged cell) on 4 vCPUs, summing to 9.6 min.", "Our DFT code, HSE06 single point (6 atoms, 64 k-points): 6 s on 16 vCPUs (AMD EPYC).", "Our DFT code, r²SCAN single point with band energies, 2 runs (6 atoms, 216 k-points): 4 s (bands at 4 k-points) and 17 s (bands at 22 k-points) on 4 vCPUs.", "Our DFT code, r²SCAN DFPT Γ-point phonons, permittivity and Born charges with their ground state (6 atoms, 128 k-points, further k-points of its own for the field's response): 28 s on 4 vCPUs (AMD EPYC).", "pydefect, finite-size charge corrections, 60 runs: 2 to 4 s each on 4 vCPUs, summing to 2.3 min.", "Its runs, timed or not, include those on the perfect crystal, and any on an element, but not those behind its hull of competing phases."]}}